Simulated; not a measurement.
{"property": "core-level binding energies and their shifts (XPS)", "surface": "Mo(110), with half a layer of O in threefold hollows (2×1)", "species": "SiF4 (silicon tetrafluoride), adsorbed whole. Its Si is bonded to 1 O of the surface; 1 of its F is bonded to 1 Mo of the surface.", "structure_from": "r²SCAN+rVV10 in our DFT code relaxed it, after a search with a learned potential. It's the lowest structure found in which the adsorbate stays whole, but the search also met a lower product of a reaction. In that functional it lies at -0.44 eV from the clean slab and the free adsorbate.", "series": ["Core levels after adsorption of the compounds SiX4 on Mo(110), with half a layer of O in threefold hollows (2×1), changing the ligands", "Core levels after adsorption of the compounds MF4 on Mo(110), with half a layer of O in threefold hollows (2×1), changing the central atom M", "Core levels after adsorption of SiF4 on metals with adsorbed O, changing the metal, with its usual cover of O", "Core levels after adsorption of SiF4 on the metals, nitrides and oxides that meet in selective deposition, changing the surface"], "slab": "The slab was cut from the bulk crystal, with 4 atomic layers. The lowest 2 are held at the bulk's places. Here its cell has 64 Mo, 8 O, Si and 4 F in all, on 1.12 nm², which makes 0.89 of the added species per nm². The pattern of O is borrowed from W(110).", "definition": "A binding energy is the energy that takes one electron out of that atom's core shell, with the other electrons relaxed and the nuclei held, as in the main line of an X-ray photoelectron spectrum (XPS). It counts from the Fermi level. For a shift from a gas, the clean face's work function is added. A shift is this line less the other, so that a positive one is a higher binding energy. Its initial-state part is the change in the depth of the shell's Kohn–Sham level without a hole, and its final-state part is the rest, which is negative where the hole is better screened. Satellites, multiplets and vibrations are left out.", "method": "Plane-wave PAW DFT in VASP 6.6.1, in r²SCAN, RPBE and PBEsol, all on that one structure, with a cutoff of 450 eV, real-space projectors, Gaussian smearing of 0.15 eV, a Γ-centred 3×3 mesh, and the Coulomb kernel cut off across the vacuum. The PAW files are Mo_sv, O, Si_GW and F. Each energy is the difference of two self-consistent total energies, with and without the hole (ΔSCF). The hole is spherical and has no spin, and the rest of the core is frozen. The runs have no spin. The electron goes to the Fermi level. Our own classical correction, for a charge and its mirror image with the calculated dipole, takes out the repulsion of the hole's periodic images. Charges are Bader's, from critic2, and count the hole's own. They're only a rough guide to a shift, since a hole makes its atom's basin swell, and the border between two atoms of one element moves easily. So a species' gain of Bader electrons overstates what the hole draws from the slab, most of all where its atom is bonded to the surface. A bond here is a distance within about 0.4 Å of the sum of two covalent radii.", "scale": "The calculation gives only differences, so each functional is made to match one measured line of each element, which no shift depends on: Si 2p3/2 at 107.1 eV in SiH4 gas (our estimate from the 107.3 eV that Ozaki et al., 2016 give for Si 2p, which we take for the doublet's centre); F 1s at 694.31 eV in HF gas (as given by Beach, 1985); Mo 3d5/2 at 227.9 eV from the Fermi level in molybdenum (as given by the X-Ray Data Booklet); O 1s at 539.9 eV in H2O gas (as given by Ozaki et al., 2016).", "known_errors": "Our lab check was on faces of metals, clean and with atoms or small molecules. r²SCAN missed 19 measured shifts of the substrate's own top atoms by 0.07 eV on average, or 20% of their mean size (RPBE by 0.06 eV and PBEsol by 0.06 eV), and by 0.1 at most, and had the right sign in 15 of the 15 of 0.2 eV or more. It missed 34 binding energies by 0.20 eV on average, or 0.05% (RPBE by 0.26 eV and PBEsol by 0.27 eV), and by 0.7 at most. In a change of those from one species or surface to another it missed by 0.29 eV, or 23% of the changes' mean size. That met our own marks. It had no case like this one, with such a species on this sort of substrate, so these values' errors may be larger. On the molecules by which we chose the PAW files, r²SCAN's shifts differed on average from those of all-electron PySCF, whose whole core relaxes, by 0.18 eV for Si (7%; 6 molecules; 0.11 eV in the final-state part alone), 0.03 eV for F (3%; 8 molecules; 0.01 eV in the final-state part alone), 0.17 eV for Mo (3%; 4 molecules; 0.04 eV in the final-state part alone) and 0.03 eV for O (2%; 8 molecules; 0.05 eV in the final-state part alone). In tests on Al, Cu or Ru, a line moved by 0.02 eV on average and 0.07 at most with the holes twice as far apart, at the same coverage (6 holes, in PBEsol); by 0.01 eV on average and 0.02 at most with a finer k-mesh (6 holes, in PBEsol); by 0.04 eV on average and 0.14 at most with a cutoff of 600 eV and exact projectors (6 holes, in r²SCAN). At the top of a tall species the holes' distance moved one by 0.11 eV. No thicker slab of a metal was tested. No shift of a surface species from a free molecule was checked against measurements, and such a one also has the error of the face's vacuum level. The lines are for this coverage, and include the field of the species in the other cells. In three PBEsol tests outside metals, a quarter of the coverage moved a line by 0.14 to 0.37 eV, or 14 to 27% of the species' change to the vacuum level. A line also depends on its structure: bonds 0.02 Å shorter moved one molecule's Hf 4f by 0.22 eV.", "doubts_on_the_structure": ["It counts as whole, but has 1 Si–F bond stretched by over 18%, and so has gone part of the way to a reaction."], "substrate": {"about": "Its own lines are of a hole in a supercell of 64 atoms of the bulk crystal, at the slab's calculated lattice. The scales' crystals have lattices of their own, so even a pure metal's line can differ a little from the one that sets its scale.", "binding_energy_eV": {"Mo 3d5/2": {"r²SCAN": 227.9, "RPBE": 227.9, "PBEsol": 227.9}}, "clean_face's_work_function_eV": {"r²SCAN": 5.09, "RPBE": 4.9, "PBEsol": 5.16}, "work_function_with_the_species_in_r²SCAN_eV": 5.87}, "lines": [{"line": "Si 2p3/2", "atom": "Si1", "which_is": "Si in SiF4, bonded to 4 F, and to O of the surface", "atoms_like_it_with_itself": 1, "bond_lengths_ang": {"F": [1.57, 1.58, 1.61, 1.91], "surface O": [1.72]}, "height_over_the_clean_face's_outermost_heavy_atom_ang": 1.8, "binding_energy_eV": {"r²SCAN": 103.41, "RPBE": 103.24, "PBEsol": 103.11}, "shifts": [{"from": "free SiF4's Si bonded to 4 F", "eV": {"r²SCAN": -3.36, "RPBE": -3.4, "PBEsol": -3.33}, "initial-state_part_in_r²SCAN_eV": -0.66, "final-state_part_in_r²SCAN_eV": -2.7}], "in_r²SCAN": {"bader_charge_without_and_with_the_hole_e": [3.27, 3.49], "species'_gain_of_bader_electrons_with_the_hole": 0.41, "correction_for_the_hole's_images_already_included_eV": -0.11}}, {"line": "F 1s", "atom": "F2", "which_is": "F in SiF4, bonded to Si, and to Mo of the surface", "atoms_like_it_with_itself": 1, "bond_lengths_ang": {"Si": [1.91], "surface Mo": [2.1]}, "height_over_the_clean_face's_outermost_heavy_atom_ang": 1.0, "binding_energy_eV": {"r²SCAN": 684.55, "RPBE": 684.48, "PBEsol": 684.57}, "shifts": [{"from": "free SiF4's F bonded to Si", "eV": {"r²SCAN": -4.93, "RPBE": -4.96, "PBEsol": -4.8}, "initial-state_part_in_r²SCAN_eV": -0.97, "final-state_part_in_r²SCAN_eV": -3.96}], "in_r²SCAN": {"bader_charge_without_and_with_the_hole_e": [-0.78, -0.07], "species'_gain_of_bader_electrons_with_the_hole": 0.28, "correction_for_the_hole's_images_already_included_eV": -0.04}}, {"line": "F 1s", "atom": "F3", "which_is": "F in SiF4, bonded to Si", "atoms_like_it_with_itself": 1, "bond_lengths_ang": {"Si": [1.61]}, "height_over_the_clean_face's_outermost_heavy_atom_ang": 2.2, "binding_energy_eV": {"r²SCAN": 685.47, "RPBE": 685.44, "PBEsol": 685.43}, "shifts": [{"from": "free SiF4's F bonded to Si", "eV": {"r²SCAN": -4.01, "RPBE": -4.0, "PBEsol": -3.94}, "initial-state_part_in_r²SCAN_eV": -1.84, "final-state_part_in_r²SCAN_eV": -2.17}], "in_r²SCAN": {"bader_charge_without_and_with_the_hole_e": [-0.83, -0.01], "species'_gain_of_bader_electrons_with_the_hole": 0.18, "correction_for_the_hole's_images_already_included_eV": -0.2}}, {"line": "F 1s", "atom": "F4", "which_is": "F in SiF4, bonded to Si", "atoms_like_it_with_itself": 2, "bond_lengths_ang": {"Si": [1.57]}, "height_over_the_clean_face's_outermost_heavy_atom_ang": 2.7, "binding_energy_eV": {"r²SCAN": 686.18, "RPBE": 686.13, "PBEsol": 686.11}, "shifts": [{"from": "free SiF4's F bonded to Si", "eV": {"r²SCAN": -3.3, "RPBE": -3.31, "PBEsol": -3.26}, "initial-state_part_in_r²SCAN_eV": -1.32, "final-state_part_in_r²SCAN_eV": -1.98}], "in_r²SCAN": {"bader_charge_without_and_with_the_hole_e": [-0.82, -0.01], "species'_gain_of_bader_electrons_with_the_hole": 0.22, "range_of_the_like_atoms'_initial-state_shifts_from_this_one_eV": [0.0, 0.08], "correction_for_the_hole's_images_already_included_eV": -0.26}}, {"line": "Mo 3d5/2", "atom": "Mo5", "which_is": "surface Mo bonded to O and 10 Mo, and to F of the species", "atoms_like_it_with_itself": 1, "bond_lengths_ang": {"O": [2.2], "Mo": "2.56 to 3.27", "species F": [2.1]}, "height_over_the_clean_face's_outermost_heavy_atom_ang": -1.1, "binding_energy_eV": {"r²SCAN": 228.2, "RPBE": 228.15, "PBEsol": 228.16}, "shifts": [{"from": "the substrate's own line", "eV": {"r²SCAN": 0.31, "RPBE": 0.26, "PBEsol": 0.27}, "initial-state_part_in_r²SCAN_eV": 0.46, "final-state_part_in_r²SCAN_eV": -0.15}], "in_r²SCAN": {"bader_charge_without_and_with_the_hole_e": [0.5, 0.07], "correction_for_the_hole's_images_already_included_eV": 0.0}}, {"line": "O 1s", "atom": "O6", "which_is": "surface O bonded to 3 Mo, and to Si of the species", "atoms_like_it_with_itself": 1, "bond_lengths_ang": {"Mo": [2.11, 2.11, 2.2], "species Si": [1.72]}, "height_over_the_clean_face's_outermost_heavy_atom_ang": 0.1, "binding_energy_eV": {"r²SCAN": 531.5, "RPBE": 531.48, "PBEsol": 531.7}, "in_r²SCAN": {"bader_charge_without_and_with_the_hole_e": [-1.37, -0.89], "correction_for_the_hole's_images_already_included_eV": -0.01}}], "agreement_of_the_functionals": {"shifts_whose_sign_they_agree_on": 5, "shifts_whose_sign_they_disagree_on": 0, "their_mean_span": "0.08 eV, or 2% of the shifts' mean size"}, "clean_face's_top_atoms'_binding_energies_in_r²SCAN_eV": ["O bonded to 3 Mo, 0.0 Å deep: 530.12", "Mo bonded to 2 O and 10 Mo, 1.1 Å deep: 228.29", "Mo bonded to O and 10 Mo, 1.2 Å deep: 228.05", "Mo bonded to 14 Mo, 3.4 Å deep: 228.01"], "structure": {"about": "In Å, with z along the outward normal. The atoms with lines are numbered, and the rest of the species and the slab's nearest atoms follow.", "cell_ang": [[10.891, 0.0, 0.0], [-3.63, 10.268, 0.0], [0.0, 0.0, 21.0]], "atoms": ["Si1 0.00 0.00 0.00", "F2 -1.31 -1.14 -0.79", "F3 1.18 0.99 0.44", "F4 0.39 -1.25 0.87", "Mo5 -1.10 -0.90 -2.87", "O6 0.46 0.07 -1.65", "F -1.23 0.88 0.44", "Mo 1.82 -0.93 -2.92", "Mo 0.93 1.67 -2.94", "Mo -3.65 -0.94 -2.92", "Mo -0.13 -3.41 -2.99", "O -0.51 2.58 -1.82", "Mo -1.85 -2.17 -5.17", "O 1.28 -2.55 -1.81", "Mo -1.94 1.74 -3.00", "Mo -0.02 0.39 -5.11", "Mo -2.74 -3.52 -2.92", "Mo -2.74 0.39 -5.17", "Mo 0.87 -2.16 -5.11", "O -4.17 -2.57 -1.81"]}, "run_times": ["the ground state of a slab in VASP, in PBEsol and then RPBE and then r²SCAN (77 atoms): 1,482 s on 16 vCPUs (AMD EPYC).", "a core hole of a slab in VASP, in PBEsol and then RPBE and then r²SCAN, 6 runs (77 atoms): 2,271 to 5,070 s each on 16 vCPUs (AMD EPYC, Intel Xeon)."]}